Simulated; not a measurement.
{"formula": "Mg3Al2Si3O12", "space_group": "Ia-3d", "property": "elastic stiffness", "method": {"name": "r²SCAN, from the stresses under strains of about 1% with the atoms relaxed, at 0 K", "program": "dft", "known_error": "In our tests of r²SCAN on semiconductors and insulators without moments, the bulk modulus was typically 6% from the measured one (167 crystals), and the shear modulus 4%, mostly too high (57)."}, "notes": ["The constants are the independent ones, in Voigt's notation.", "The first three moduli are a polycrystal's, as Hill's means of Reuss's and Voigt's bounds, and they give the sound speeds and the Debye temperature. The hydrostatic bulk modulus is a single crystal's, in the limit of zero pressure. The minimum conductivity is Cahill's estimate of what vibrations alone would carry in the same solid fully disordered, at high temperature, and isn't the crystal's.", "An elastically stable crystal can still have unstable vibrations.", "The remaining notes are on the crystal's structure and ground state.", "The gap in r²SCAN is typically 20 to 30% too narrow, by our tests."], "values": {"bulk_modulus_GPa": 175, "shear_modulus_GPa": 93.7, "young_modulus_GPa": 239, "poisson_ratio": 0.27, "elastically_stable": true, "elastic_constants_GPa": {"C11": 302, "C12": 112, "C44": 93.0}, "density_g_per_cm3": 3.57, "hydrostatic_bulk_modulus_GPa": 175, "bulk_modulus_bounds_GPa": [175, 175], "shear_modulus_bounds_GPa": [93.7, 93.7], "universal_anisotropy_index": 0.0, "bulk_over_shear_modulus": 1.87, "young_moduli_along_x_y_z_GPa": [241, 241, 241], "linear_compressibilities_along_x_y_z_per_TPa": [1.9, 1.9, 1.9], "longitudinal_sound_speed_km_per_s": 9.17, "transverse_sound_speed_km_per_s": 5.13, "mean_sound_speed_km_per_s": 5.71, "debye_temperature_K": 805, "minimum_lattice_thermal_conductivity_W_per_m_K": 2.4}, "measured": ["The measured bulk modulus is 172.8 GPa, by Brillouin spectroscopy, on a single crystal (O'Neill et al., Physics and Chemistry of Minerals, 1991).", "The measured isotropic shear modulus is 92 GPa, by Brillouin spectroscopy, on a single crystal (O'Neill et al., Physics and Chemistry of Minerals, 1991).", "The measured isotropic Poisson's ratio is 0.274, from the bulk and shear moduli (assessed by Schmitt, Treatise on Geophysics, 2015).", "The measured longitudinal speed of sound is 9.1 km/s, from the bulk and shear moduli (assessed by Schmitt, Treatise on Geophysics, 2015).", "The measured transverse speed of sound is 5.08 km/s, from the shear modulus (assessed by Schmitt, Treatise on Geophysics, 2015).", "The measured Debye temperature is 789 K, from the elastic constants, on a single crystal (assessed by Robie, USGS Open-File Report 88-663, 1988).", "The measured elastic constants are C₁₁ = 296.2 GPa, C₁₂ = 111.1 GPa and C₄₄ = 91.6 GPa, by Brillouin spectroscopy, on a single crystal (O'Neill et al., Physics and Chemistry of Minerals, 1991).", "Crystals usually soften as they warm, so a modulus that is measured at room temperature tends to lie below the true one at 0 K.", "Measured: C11 296.2 GPa (garnet, Brillouin scattering).", "Measured: C11 295 GPa (pyrope, garnet, single crystal, 298 K).", "Measured: C12 111.1 GPa (pyrope, garnet, single crystal, 298 K).", "Measured: C44 91.6 GPa (pyrope, garnet, single crystal, 298 K).", "Measured: C44 90 GPa (pyrope, garnet, single crystal, 298 K).", "Measured: Debye temperature 788 K (298 K, from elastic constants).", "Measured: Debye temperature 788 K (pyrope, 298 K, from elastic constants, from room-temperature elastic moduli).", "Measured: Poisson's ratio 0.27 (pyrope, 298 K).", "Measured: bulk modulus 175 GPa (garnet, 298 K).", "Measured: bulk modulus 173 GPa (pyrope).", "Measured: bulk modulus 172.8 GPa (pyrope).", "Measured: density 3.565 g/cm³ (garnet, X-ray cell).", "Measured: density 3.559 g/cm³ (pyrope (garnet), at STP).", "Measured: density 3.582 g/cm³ (pyrope, single crystal, at 1 atm).", "Measured: longitudinal speed of sound 9.12 km/s (pyrope garnet, 298 K).", "Measured: longitudinal speed of sound 8.96 km/s (pyrope, 298 K, Voigt-Reuss-Hill average).", "Measured: mean speed of sound 5.589 km/s (measured elastic constants).", "Measured: shear modulus 92 GPa (pyrope, garnet, single crystal, 298 K).", "Measured: shear modulus 90 GPa (garnet, 298 K).", "Measured: transverse speed of sound 5.02 km/s (pyrope).", "Measured: transverse speed of sound 5.02 km/s (pyrope, 298 K, isotropic average from elastic moduli)."], "structure": {"cell": {"a": 11.449}, "sites": [["Mg", "24c", 0.125, 0, 0.25], ["Al", "16a", 0, 0, 0], ["Si", "24d", 0.375, 0, 0.25], ["O", "96h", 0.033, 0.5506, 0.3467]], "relaxed_in": "r²SCAN", "starting_structure": "a measured one from the Crystallography Open Database"}, "ground_state": {"method": "r²SCAN", "program": "dft", "energy_above_hull_meV_per_atom": 17, "magnetic_order": "none"}, "run_times": {"this_property": ["r²SCAN relaxation in a fixed cell for the elastic constants, 3 runs (80 atoms, 3×3×3 k-mesh): from 10 s (1 step) to 50 s (6 steps) on 16 vCPUs, summing to 95 s."]}}